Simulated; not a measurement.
{"material": "amorphous Si₈₇Al₁₃ oxynitride with 61% N", "nominal_atomic_percent": {"Al": 5.24, "N": 36.43, "O": 23.29, "Si": 35.04}, "how_its_cells_were_made": "The learned potential PET-MAD-S 1.6 cooled 6 melts of about 103 atoms (starting temperature 3700 to 4200 K) at 82 to 92 K/ps, with its pressure corrected to DFT's, to 45% of their starting temperature, and then to 300 K in a few ps. VASP, in r²SCAN+rVV10 without spin, then relaxed each glass's atoms and volume at 0 K. Springs kept the hot anions from pairing. So fast a quench leaves more disorder than a real glass has, and the composition may really crystallise or unmix.", "cell": "Number 4 of 6. One cell's values scatter about the glass's.", "atoms_in_the_cell": {"Al": 5, "N": 37, "O": 24, "Si": 36}, "structure": {"method": "A learned potential's quench, last relaxed in r²SCAN+rVV10 by our DFT code.", "cubic_cell_side_angstrom": 10.589, "positions_angstrom": {"Al": [[10.57, 7.02, 1.5], [0.28, 10.26, 10.17], [4.25, 10.55, 3.89], [0.37, 3.36, 7.7], [4.92, 10.26, 9.73]], "N": [[10.15, 3.88, 4.16], [0.23, 5.02, 6.91], [1.0, 8.69, 1.24], [8.43, 9.69, 2.42], [3.41, 1.24, 2.68], [3.95, 6.54, 2.39], [7.66, 5.62, 8.63], [4.4, 7.15, 5.23], [2.08, 3.26, 2.97], [3.44, 2.14, 10.36], [2.08, 2.41, 7.66], [0.31, 8.79, 4.0], [1.2, 5.74, 1.91], [6.99, 2.66, 5.44], [1.35, 9.1, 9.24], [9.05, 7.29, 2.48], [1.29, 1.06, 0.13], [4.91, 3.14, 4.21], [9.68, 2.52, 6.59], [5.31, 8.47, 9.37], [3.62, 0.45, 5.64], [3.52, 9.96, 0.38], [1.24, 1.68, 4.99], [9.06, 1.48, 3.89], [6.18, 0.56, 3.68], [7.35, 2.99, 2.58], [8.06, 7.88, 10.46], [4.74, 3.43, 1.66], [3.08, 9.06, 3.45], [6.84, 10.47, 9.88], [6.12, 3.73, 10.39], [5.77, 5.07, 6.43], [2.92, 7.17, 10.43], [0.65, 3.53, 9.54], [1.06, 7.82, 6.69], [8.2, 9.33, 4.92], [10.11, 3.52, 1.71]], "O": [[3.35, 8.98, 7.33], [3.07, 4.65, 0.45], [7.27, 3.15, 7.94], [1.24, 10.53, 6.99], [7.83, 9.09, 8.01], [6.59, 5.43, 2.04], [3.15, 4.82, 6.5], [2.0, 6.71, 4.27], [7.81, 0.8, 7.28], [6.3, 8.0, 1.92], [1.04, 0.34, 2.69], [9.49, 0.24, 9.33], [5.82, 9.55, 6.31], [10.09, 6.56, 5.0], [4.61, 2.7, 6.83], [9.72, 5.75, 0.09], [5.31, 6.25, 0.06], [7.32, 7.28, 6.44], [4.25, 6.54, 8.02], [8.32, 4.97, 5.95], [3.97, 4.09, 8.92], [9.89, 7.11, 8.57], [8.64, 3.51, 10.07], [4.57, 0.43, 8.22]], "Si": [[5.53, 3.51, 5.79], [1.85, 2.28, 9.64], [1.77, 9.13, 7.62], [6.33, 3.9, 1.51], [1.48, 9.34, 2.84], [1.83, 1.58, 3.38], [10.05, 4.0, 0.06], [8.03, 0.12, 8.72], [4.32, 6.06, 6.45], [7.9, 8.23, 1.61], [0.28, 6.58, 7.45], [6.38, 2.25, 3.89], [3.82, 2.99, 2.92], [4.3, 3.63, 10.52], [0.84, 7.52, 4.99], [9.23, 8.62, 3.61], [7.98, 2.32, 6.76], [6.9, 8.79, 9.53], [2.79, 6.03, 1.19], [7.23, 5.74, 6.89], [2.32, 8.73, 0.02], [3.49, 7.38, 3.89], [8.99, 2.94, 2.91], [2.91, 0.89, 0.81], [9.84, 5.02, 5.48], [4.41, 7.06, 9.53], [7.28, 8.87, 6.32], [7.81, 0.03, 3.72], [3.45, 3.57, 7.52], [7.31, 4.02, 9.28], [4.41, 10.15, 6.89], [8.73, 6.56, 9.59], [10.19, 2.16, 5.03], [5.5, 6.59, 1.66], [2.17, 1.1, 6.31], [0.77, 4.28, 2.67]]}}, "density": {"method": "The volume that VASP's r²SCAN+rVV10 gave after the learned potential's quench.", "known_error": "It was 4% from the measured density (root mean square) in 45 oxide glasses and dense films.", "g_per_cm3": 2.86}, "thermal_conductivity": {"method": "Calculated by the harmonic theory of Allen and Feldman, in r²SCAN+rVV10 without spin, by our plane-wave PAW DFT code. That relaxed the cell's atoms again at its volume, to 0.003 eV/Å, and found its force constants by perturbation theory, at 500 eV and Γ. They were interpolated to 4×4×4 wavevectors, with the long-ranged forces of the Born charges. A mode's diffusivity sums its couplings to the others by the heat flux, and we gave that sum's delta function a Gaussian's standard deviation of 1.7 meV, which is four spacings of the lower half of the modes. The modes have Bose–Einstein statistics, and the structure is frozen at every temperature. Anharmonicity, the long free paths of sound waves, any electrons' heat and a film's interfaces are left out.", "known_error": "It usually reads low, and it failed its check on films. For about 55 bulk oxide glasses at room temperature, it gave a median 0.8 of the measured value, and 0.65 to 1.1 for eight in ten. About a quarter of those were measured as diffusivities, which we multiplied by our own heat capacities. For 19 oxide and nitride films the median was 0.8 too, but that range was 0.5 to 1.6, and it predicted the changes between one laboratory's films no better than assuming none. In–Zn and In–Ga–Zn oxides read 0.45 to 0.75, and no oxide of Hf or Zr could be checked. Other temperatures are nearly unchecked, and the cold values can be much lower still, as Si₃N₄'s was at 100 K.", "cautions": ["Some of these results are doubtful; see the notes after them."], "at_300_k_w_per_m_k": 1.22, "along_x_y_and_z_at_300_k_w_per_m_k": [1.27, 1.12, 1.27], "by_temperature_w_per_m_k": {"100 K": 0.472, "150 K": 0.744, "200 K": 0.949, "250 K": 1.1, "300 K": 1.22, "400 K": 1.38, "500 K": 1.47, "600 K": 1.54}, "notes_on_the_results": {"cautions": ["In this cell, halving or doubling the Gaussian changes the value at 100 K by 11%."]}}, "dielectric_response": {"method": "Perturbation theory in r²SCAN+rVV10 by our DFT code, on a shifted 2×2×2 mesh, with the ions' part from the harmonic modes at Γ. One soft mode can dominate that part in a cell.", "known_error": "These weren't themselves checked against measurements. In 356 oxide cells both constants were a median 2% above those of a method in VASP, whose static constant erred by about 25% against measured oxides. That one was 1.6 to 1.8 times too high for five of nine films with much La or Zr, and only 0.4 to 0.6 of the four highest measured constants, those of Nb₂O₅, SrTa₂O₆, LaLuO₃ and a bismuth borate.", "electronic_dielectric_constant": 3.44, "static_dielectric_constant": 7.46, "mean_born_charges_e": {"Al": 2.77, "N": -2.27, "O": -1.93, "Si": 3.23}}, "run_times": ["r²SCAN+rVV10 relaxation, perturbation theory with a field and Allen–Feldman sums in our DFT code (102 atoms): 395 s on 16 vCPUs (AMD EPYC)."]}